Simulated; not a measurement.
{"formula": "SrZnO2", "space_group": "P3_121", "property": "lattice thermal conductivity", "of": {"temperature_K": 600}, "method": {"name": "the phonons' Boltzmann equation with three-phonon, four-phonon and isotope scattering, and wave-like tunnelling between branches, on forces from r²SCAN", "program": "The DFT code, phono3py 4.13 and FourPhonon 1.3, with our own scripts for the force constants", "known_error": "In our tests near 300 K, some in PBEsol, crystals that were too anharmonic for this method or had imaginary modes came out at 0.3 to 4 times the measured value."}, "notes": ["The crystal is taken as perfectly ordered, and any mixing of its elements on one kind of site, as in a solid solution, would usually lower the conductivity, and greatly if their masses differ widely.", "Wavevectors q are in the reciprocal axes of the conventional cell.", "The remaining notes are on the crystal's structure and ground state.", "The gap in r²SCAN is typically 20 to 30% too narrow, by our tests."], "caution": "Some of these results are doubtful; see the notes after them.", "structure": {"cell": {"a": 5.681, "c": 6.517}, "sites": [["Sr", "3a", 0.3485, 0, "1/3"], ["Zn", "3b", 0.4061, 0, "5/6"], ["O", "6c", 0.0986, 0.6866, 0.9464]], "relaxed_in": "r²SCAN", "starting_structure": "a calculated one from the Alexandria database"}, "values": {"conductivity_W_per_m_K": null}, "ground_state": {"method": "r²SCAN", "program": "dft", "energy_above_hull_meV_per_atom": 27, "magnetic_order": "none"}, "notes_on_the_results": {"notes": ["The conductivity isn't settled, since at 600 K the calculated widths of its phonons are on average 11.3% of their frequencies, and we trust this perturbation theory only up to 8%. The fitted force constants give no imaginary phonon.", "The solution itself came to 1.19 W/(m K), as a mean over directions. That and the figures below may be far off, and count as no values. In our tests, crystals that were too anharmonic mostly came out at 0.4 to 0.9 times their measured conductivities, but CuI at 4 times. The force constants were fitted to the forces in 118 randomly displaced supercells, with Born charges found by perturbation theory with r²SCAN.", "By direction, the solution came to 1.15 W/(m K) in the plane of a and b, and 1.27 along c.", "The heat capacity is 2.61 MJ/(m³ K). In displacements as large as classical thermal motion's, the cubic forces are 30% of the harmonic ones. The strongest bonds set that figure, which says little of a loosely held atom. Over all the modes, most of which carry little heat, the phonons' widths are on average 11.3% of their frequencies. Four-phonon collisions make 35% of the scattering of those that carry the heat.", "Half of the heat is carried by phonons below 79 cm⁻¹, and nine tenths below 173, in a spectrum that reaches 644 and whose widest gap runs from 408 to 528. Half is carried by free paths of over 1.5 nm, in modes that hold 3.4% of the heat capacity. Half is carried by phonons that are faster than 2.0 km/s, and half by those that live longer than 0.77 ps. These medians follow whichever modes still carry the heat, so more scattering can raise them.", "By frequency, in steps of 25 cm⁻¹ from zero, the shares of the heat are 16, 15, 16, 17, 11, 8, 8, 3 and 1%, with 5% above 225. By branch, counted from the lowest at each wavevector, the first 6 carry 11, 23, 5, 8, 11 and 6%, and the other 30 together 36%.", "These are the 8 modes with the largest shares of the heat on this mesh of 729 wavevectors, each with its number of equivalent wavevectors, its frequency, speed and lifetime, and their joint share: branch 2 at q = (1/9, 0, 0), ×6, 21 cm⁻¹, 2.7 km/s, 15 ps, 6.6%; branch 1 at q = (1/9, 0, 0), ×6, 19 cm⁻¹, 2.4 km/s, 6.7 ps, 2.5%; branch 2 at q = (1/9, 0, 1/9), ×6, 24 cm⁻¹, 2.5 km/s, 6.4 ps, 2.0%; branch 3 at q = (1/9, 0, 0), ×6, 38 cm⁻¹, 4.3 km/s, 1.6 ps, 1.8%; branch 4 at q = (0, 1/9, 2/9), ×6, 70 cm⁻¹, 4.7 km/s, 1.6 ps, 1.4%; branch 5 at q = (1/9, 1/9, 1/9), ×12, 79 cm⁻¹, 4.7 km/s, 0.67 ps, 1.2%; branch 2 at q = (0, 1/9, 1/9), ×6, 25 cm⁻¹, 2.5 km/s, 3.7 ps, 1.1%; branch 2 at q = (1/9, 1/9, 1/9), ×12, 35 cm⁻¹, 2.0 km/s, 3.2 ps, 1.1%. The modes nearest Γ also stand for the longer waves that the mesh misses, so their shares, and those of the lowest frequencies, depend on the mesh. The four-phonon rates are sampled at random, so the lifetime and share of a mode that is scattered mostly that way can be far off.", "It would be 43% higher without four-phonon scattering, the same with one isotope of each element, and the same by relaxation times, which treat every collision as resisting the flow. Tunnelling between modes gives 50% of it, or 0.60 W/(m K), which is left out of the shares of the heat above. Our own correction for the longest sound waves, which phono3py's mesh samples poorly, gives 4% of the conductivity. In grains of 100 nm, whose walls scatter every phonon, it is 1.16 W/(m K), or 97% as much. Of the heat in those grains, tunnelling aside, half is carried below 83 cm⁻¹ and nine tenths below 175, and the lowest three branches carry 36%. With the bulk crystal's tunnelling, the conductivity within such a grain is 1.11 W/(m K) along a, 1.11 along b and 1.25 along c. Tunnelling isn't calculated again for the mean values without four-phonon scattering, with one isotope of each element and in grains, but is held at 0.60 W/(m K).", "By the fitted force constants, the lowest optical mode at Γ is 48 cm⁻¹, moving the atoms mostly along c, with 64% of its kinetic energy on Sr, 21% on O and 15% on Zn; and the lowest mode of the waves that double the cell, at M, is 41 cm⁻¹, with 78% of its kinetic energy on Sr and 19% on O.", "At 600 K its phonons are strongly damped. Heat then also shifts their frequencies, which is left out, and can change the value by a third or more.", "A separate calculation of its harmonic spectrum, by frozen waves, found no imaginary mode at its own wavevectors.", "The remaining notes are on the crystal's structure and ground state.", "The crystal lies 27 meV per atom above another structure of this formula, a measured one (COD 1540012) in space group Pnma."]}, "run_times": {"this_property": ["Drawing of randomly displaced supercells: 2 s on 4 vCPUs (Intel Xeon).", "r²SCAN single point, 66 runs: from 11 s (36 atoms, 6 k-points) to 27 s (60 atoms, 4 k-points) on 4 vCPUs (AMD EPYC), summing to 20 min.", "r²SCAN single point, 56 runs: from 7 s (48 atoms, 2×2×2 k-mesh) to 15 s (60 atoms, 9 k-points) on 16 vCPUs (AMD EPYC), summing to 9.8 min.", "r²SCAN DFPT permittivity and Born charges with their ground state (12 atoms, 100 k-points, further k-points of its own for the field's response): 10 s on 16 vCPUs (AMD EPYC).", "phono3py and FourPhonon, phonon Boltzmann transport with three-phonon scattering and randomly sampled four-phonon processes, after a fit of force constants to given forces (12 atoms, 729 three-phonon q-points): 3.7 min on 16 vCPUs (Intel Xeon).", "Together these used 5.0 vCPU-hours."]}}